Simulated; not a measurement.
{"formula": "In2Te2Se", "space_group": "Cc", "property": "surface energy and band edges", "of": {"face": "(0 0 1)", "terminations": ["half a plane of In, with Se at 2.58 Å, 2 Te at 2.83 Å and 2 In at 3.59 Å beneath it as cut", "half a plane of In, with 2 Te at 0.79 Å, Se at 1.04 Å and 2 In at 3.59 Å beneath it as cut"]}, "method": {"name": "r²SCAN+rVV10 on a slab, with HSE06 for the band edges that are marked so", "program": "dft", "known_error": "We haven't tested such a face's values against measurement."}, "notes": ["The surface stress is rough: in our test on one face of a metal, it went from 0.8 to 1.9 N/m with the mesh and the thickness.", "The cut leaves half of one plane on each side, and a face that ends in a whole plane can have very different values.", "The cut breaks 6.3 In–Te (2.82 to 2.85 Å) and 2.1 In–Se (2.54 Å) bonds per nm², for the two new faces together.", "The slab's two sides differ, so its energy and stress are their means, and any pair of numbers is in the order of the terminations.", "The slab is bare and stoichiometric. A learned potential (PET-OMat) chose its cut and starting positions, from which r²SCAN+rVV10 relaxed it, with its middle held. A reconstruction may have been missed.", "The remaining notes are on the crystal's structure and ground state.", "The gap in r²SCAN+rVV10 is typically 20 to 30% too narrow, by our tests.", "With spin–orbit coupling a gap in r²SCAN+rVV10 is usually too narrow, so it needn't be nearer the real one than the gap without."], "caution": "Some of these results are doubtful; see the notes after them.", "values": {"mean_surface_energy_J_per_m2": 0.67, "ionisation_energy_eV": null, "electron_affinity_eV": null, "mean_tensile_surface_stress_averaged_over_directions_N_per_m": 0.4, "outer_atoms_move_out_from_slab_middle_A": [{"In": -0.51}, {"In": -1.91}]}, "structure": {"cell": {"a": 7.445, "b": 12.829, "c": 7.536, "beta": 109.44}, "sites": [["In", "4a", 0, 0.0895, 0], ["In", "4a", 0.046, 0.2575, 0.5094], ["Te", "4a", 0.1494, 0.2773, 0.9034], ["Te", "4a", 0.1939, 0.076, 0.3937], ["Se", "4a", 0.1397, 0.4185, 0.3629]], "relaxed_in": "r²SCAN+rVV10", "starting_structure": "a calculated one, made by putting other elements into a structure from the Materials Project or the Crystallography Open Database and relaxing it with the learned potential PET-OMat", "slab": {"atoms": 60, "thickness_A": 21.3, "surface_cell": {"a": 7.42, "b": 12.88, "gamma": 90.3}}}, "ground_state": {"method": "r²SCAN+rVV10", "program": "dft", "energy_above_hull_meV_per_atom": 11, "magnetic_order": "none"}, "notes_on_the_results": {"notes": ["Once relaxed, the slab seems to have an electric field inside, which tilts its levels from one face to the other. So its levels are unreliable, and aren't given as values.", "Relaxing forms new Te–Se bonds of 2.57 Å.", "It moves In atoms by up to 3.5 Å, so the values are of a face that has rearranged, and may no longer end as it was cut.", "The slab has no gap, because its faces have states of their own or charge passes between them. Moments or a larger reconstruction could open a gap and lower the energy.", "The values leave out spin–orbit coupling, which takes the crystal's gap from 1.30 to 1.13 eV, and can move both band edges.", "Another cut of this face, which the learned potential puts about as low or lower, wasn't calculated to the end or failed a check."]}, "run_times": {"this_property": ["The learned potential PET-OMat, first guess at the structure, which DFT may not use (10 atoms): 8 s on 4 vCPUs (Intel Xeon).", "The learned potential PET-OMat, screening and relaxations of candidate slabs, 4 runs (at most 128 atoms): from 81 s (1 face) to 5.5 min (14 faces) on 16 vCPUs (AMD EPYC), summing to 10 min.", "r²SCAN+rVV10 relaxation in a fixed cell, 2 runs (9 k-points, cell with vacuum): 1.9 min (20 atoms, 6 steps) and 2.0 min (30 atoms, 5 steps) on 4 vCPUs (Intel Xeon).", "r²SCAN+rVV10 relaxation in a fixed cell, 3 runs (cell with vacuum): from 3.1 min (40 atoms, 6 k-points, 15 steps) to 7.0 min (60 atoms, 15 k-points, 8 steps) on 16 vCPUs, summing to 13 min.", "r²SCAN+rVV10 single point, 15 runs: from 14 s (10 atoms, 54 k-points) to 8.6 min (50 atoms, 9 k-points, cell with vacuum) on 4 vCPUs, summing to 32 min.", "r²SCAN+rVV10 single point, 2 runs: 8 s (40 atoms, 64 k-points, cell with vacuum) and 9 s (20 atoms, 400 k-points) on one H100 GPU.", "r²SCAN+rVV10 single point, 13 runs: from 20 s (20 atoms, 36 k-points) to 13 min (100 atoms, 24 k-points, cell with vacuum) on 16 vCPUs, summing to 47 min.", "r²SCAN+rVV10 single point with band energies, 2 runs (cell with vacuum): 47 s (30 atoms, 9 k-points, bands at 20 k-points) and 8.1 min (60 atoms, 40 k-points, bands at 17 k-points) on 16 vCPUs (AMD EPYC).", "r²SCAN+rVV10 single point with band energies, 2 runs (10 atoms, bands at 1 k-point): 19 s (3×3×3 k-mesh) and 29 s (60 k-points) on 4 vCPUs.", "HSE06 single point with band energies (10 atoms, 60 k-points, bands at 3 k-points): 33 s on 32 vCPUs (AMD EPYC).", "HSE06 single point (20 atoms, 4 k-points, cell with vacuum): 6.0 min on 16 vCPUs (AMD EPYC).", "HSE06 single point (40 atoms, 6 k-points, cell with vacuum): 38 min on 32 vCPUs (AMD EPYC).", "Together these used 46 vCPU-hours and 17 s of an H100.", "These runs were for 7 cuts of its faces together."]}}